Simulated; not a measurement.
{"formula": "BaAg2Sb2", "space_group": "P4/nmm", "property": "Bader charges", "method": {"name": "r²SCAN+rVV10, with Bader's analysis of the density", "program": "our DFT code", "known_error": "In our tests on over 100 crystals, our DFT code's and VASP's mean charges of an element differed by 0.01 e in the median, and by about 0.3 e at most, in perchlorates, where our DFT code's match a calculation with all the electrons."}, "notes": ["Sites are numbered by element in the order of the structure's list, and are given only where an element's atoms differ by 0.05 e or more.", "A Bader charge is not an oxidation state: in a salt it's usually smaller, and in an alloy it also counts how the atoms share the space.", "Our own script averages the atoms' charges, and gives any maximum of the density on a bond between two like atoms of a non-metal or metalloid to those atoms.", "Electrons between the atoms, as in an electride, count as an atom's unless the density has a maximum there.", "The values leave out spin–orbit coupling."], "values": {"mean_charges_e": {"Ba": 1.32, "Ag": -0.23, "Sb": -0.43}, "charges_of_unlike_sites_e": {"Ag1": -0.16, "Ag2": -0.3, "Sb1": -0.28, "Sb2": -0.59}, "mean_basin_volumes_Å3": {"Ba": 27.7, "Ag": 22.5, "Sb": 30.7}}, "structure": {"origin_choice": 2, "cell": {"a": 4.807, "c": 11.6}, "sites": [["Ba", "2c", 0.25, 0.25, 0.2419], ["Ag", "2a", 0.75, 0.25, 0], ["Ag", "2c", 0.25, 0.25, 0.6338], ["Sb", "2b", 0.75, 0.25, 0.5], ["Sb", "2c", 0.25, 0.25, 0.8682]], "relaxed_in": "r²SCAN+rVV10", "starting_structure": "a calculated one, made by putting other elements into a structure from the Materials Project or the Crystallography Open Database and relaxing it with the learned potential PET-OMat"}, "ground_state": {"method": "r²SCAN+rVV10", "program": "our DFT code", "energy_above_hull_meV_per_atom": 6, "magnetic_order": "none"}, "notes_on_the_results": {"notes": ["The remaining notes are on the crystal's structure and ground state.", "The crystal's relaxation began in space group P2_1/m with 10 atoms in the primitive cell, and ended within 0.03 Å of the higher symmetry of space group P4/nmm.", "The crystal lies 6 meV per atom above another structure of this formula, one from our own calculations in space group C2/m."]}, "run_times": {"this_property": ["Our DFT code, r²SCAN+rVV10 single point with Bader charges (10 atoms, 300 k-points): 17 s on 16 vCPUs (AMD EPYC)."]}}